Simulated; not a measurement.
{"material": "amorphous Si₃₃Al₂₈Mg₂₃B₁₆ oxynitride with 47% N", "nominal_atomic_percent": {"Al": 12.42, "B": 7.1, "Mg": 10.2, "N": 26.16, "O": 29.5, "Si": 14.63}, "how_its_cells_were_made": "The learned potential PET-MAD-S 1.6 cooled 6 melts of about 99 atoms (starting temperature 3700 to 4200 K) at 100 to 110 K/ps, with its pressure corrected to DFT's, to 45% of their starting temperature, and then to 300 K in a few ps. VASP, in r²SCAN+rVV10 without spin, then relaxed each glass's atoms and volume at 0 K. Springs kept the hot anions from pairing. So fast a quench leaves more disorder than a real glass has, and the composition may really crystallise or unmix.", "cell": "Number 1 of 6. One cell's values scatter about the glass's.", "atoms_in_the_cell": {"Al": 12, "B": 7, "Mg": 10, "N": 25, "O": 29, "Si": 14}, "structure": {"method": "A learned potential's quench, last relaxed in r²SCAN+rVV10 by our DFT code.", "cubic_cell_side_angstrom": 10.32, "positions_angstrom": {"Al": [[4.98, 3.74, 3.15], [4.69, 8.83, 2.57], [5.39, 7.56, 10.15], [9.94, 5.88, 6.96], [3.87, 5.84, 1.69], [2.12, 3.15, 2.68], [10.12, 9.23, 0.55], [7.41, 3.25, 1.17], [6.71, 2.2, 8.56], [2.32, 4.68, 6.91], [3.83, 1.68, 7.91], [1.57, 5.73, 4.59]], "B": [[4.18, 8.7, 4.96], [7.75, 9.78, 5.97], [5.59, 0.47, 5.37], [0.19, 3.86, 4.9], [6.09, 2.52, 5.7], [1.57, 0.19, 7.73], [7.28, 8.59, 1.44]], "Mg": [[5.55, 8.2, 7.29], [9.46, 5.41, 2.9], [0.0, 9.51, 5.9], [9.66, 1.37, 3.63], [1.05, 2.3, 6.56], [2.63, 7.36, 7.27], [2.36, 0.71, 0.39], [4.85, 5.95, 4.93], [0.75, 5.91, 9.93], [6.67, 1.04, 2.59]], "N": [[1.07, 7.22, 3.66], [0.03, 0.75, 0.05], [4.7, 9.99, 4.43], [7.11, 2.73, 6.77], [0.12, 10.0, 8.02], [5.68, 2.79, 1.7], [0.49, 7.52, 7.0], [4.42, 4.8, 0.2], [2.93, 3.01, 6.79], [9.73, 2.67, 5.17], [5.0, 2.31, 9.22], [4.62, 6.9, 8.65], [0.68, 4.7, 6.03], [8.29, 9.15, 0.66], [5.23, 3.66, 4.99], [2.58, 0.53, 8.64], [2.27, 5.47, 8.52], [8.48, 1.97, 1.96], [3.15, 2.09, 3.94], [9.67, 2.41, 7.95], [4.89, 1.48, 6.26], [7.85, 0.69, 8.91], [1.08, 8.82, 1.72], [0.79, 4.28, 3.64], [7.91, 6.75, 3.58]], "O": [[9.63, 5.15, 8.62], [8.33, 8.59, 5.61], [3.87, 8.49, 6.25], [3.37, 4.52, 2.85], [6.48, 1.42, 4.6], [10.11, 6.31, 1.34], [8.41, 8.38, 8.37], [1.55, 0.45, 6.37], [6.19, 7.05, 5.79], [7.71, 3.39, 9.64], [3.01, 2.57, 0.97], [4.39, 7.61, 1.28], [2.22, 6.26, 1.14], [8.51, 5.96, 6.05], [6.41, 9.86, 6.23], [0.33, 7.94, 9.7], [7.81, 4.83, 1.8], [10.13, 3.41, 0.19], [5.49, 5.58, 2.79], [6.42, 9.31, 2.24], [3.01, 5.83, 5.7], [0.83, 1.91, 2.27], [3.71, 10.3, 2.06], [8.64, 0.52, 6.04], [10.03, 9.8, 3.95], [2.2, 9.74, 4.07], [6.84, 7.22, 1.09], [6.07, 8.97, 9.34], [4.2, 7.74, 3.94]], "Si": [[10.09, 8.36, 8.24], [4.5, 3.05, 0.38], [3.78, 5.59, 9.19], [8.66, 2.2, 6.41], [9.27, 3.67, 9.12], [7.7, 7.05, 5.22], [6.99, 6.12, 2.38], [1.07, 7.1, 1.92], [9.97, 2.0, 1.13], [9.56, 0.88, 8.85], [3.37, 0.45, 3.62], [0.96, 8.95, 3.4], [3.87, 2.63, 5.43], [7.62, 9.42, 9.41]]}}, "density": {"method": "The volume that VASP's r²SCAN+rVV10 gave after the learned potential's quench.", "known_error": "It was 4% from the measured density (root mean square) in 45 oxide glasses and dense films.", "g_per_cm3": 2.79}, "thermal_conductivity": {"method": "Calculated by the harmonic theory of Allen and Feldman, in r²SCAN+rVV10 without spin, by our plane-wave PAW DFT code. That relaxed the cell's atoms again at its volume, to 0.003 eV/Å, and found its force constants by perturbation theory, at 500 eV and Γ. They were interpolated to 4×4×4 wavevectors, with the long-ranged forces of the Born charges. A mode's diffusivity sums its couplings to the others by the heat flux, and we gave that sum's delta function a Gaussian's standard deviation of 1.6 meV, which is four spacings of the lower half of the modes. The modes have Bose–Einstein statistics, and the structure is frozen at every temperature. Anharmonicity, the long free paths of sound waves, any electrons' heat and a film's interfaces are left out.", "known_error": "It usually reads low, and it failed its check on films. For about 55 bulk oxide glasses at room temperature, it gave a median 0.8 of the measured value, and 0.65 to 1.1 for eight in ten. About a quarter of those were measured as diffusivities, which we multiplied by our own heat capacities. For 19 oxide and nitride films the median was 0.8 too, but that range was 0.5 to 1.6, and it predicted the changes between one laboratory's films no better than assuming none. In–Zn and In–Ga–Zn oxides read 0.45 to 0.75, and no oxide of Hf or Zr could be checked. Other temperatures are nearly unchecked, and the cold values can be much lower still, as Si₃N₄'s was at 100 K.", "cautions": ["Some of these results are doubtful; see the notes after them."], "at_300_k_w_per_m_k": 1.11, "along_x_y_and_z_at_300_k_w_per_m_k": [1.09, 1.07, 1.18], "by_temperature_w_per_m_k": {"100 K": 0.462, "150 K": 0.71, "200 K": 0.89, "250 K": 1.02, "300 K": 1.11, "400 K": 1.24, "500 K": 1.31, "600 K": 1.36}, "notes_on_the_results": {"cautions": ["In this cell, halving or doubling the Gaussian changes the value at 100 K by 10%."]}}, "dielectric_response": {"method": "Perturbation theory in r²SCAN+rVV10 by our DFT code, on a shifted 2×2×2 mesh, with the ions' part from the harmonic modes at Γ. One soft mode can dominate that part in a cell.", "known_error": "These weren't themselves checked against measurements. In 356 oxide cells both constants were a median 2% above those of a method in VASP, whose static constant erred by about 25% against measured oxides. That one was 1.6 to 1.8 times too high for five of nine films with much La or Zr, and only 0.4 to 0.6 of the four highest measured constants, those of Nb₂O₅, SrTa₂O₆, LaLuO₃ and a bismuth borate.", "electronic_dielectric_constant": 3.2, "static_dielectric_constant": 7.96, "mean_born_charges_e": {"Al": 2.68, "B": 2.1, "Mg": 2.09, "N": -2.19, "O": -1.88, "Si": 2.96}}, "run_times": ["r²SCAN+rVV10 relaxation, perturbation theory with a field and Allen–Feldman sums in our DFT code (97 atoms): 272 s on 16 vCPUs (AMD EPYC)."]}